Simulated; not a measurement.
{"formula": "CaAgF6", "space_group": "P-1", "property": "magnetocrystalline anisotropy and orbital moments", "method": {"name": "r²SCAN with spin–orbit coupling, by second variation with a local stand-in for r²SCAN's exchange–correlation kernel in the spins' response", "program": "dft", "known_error": "Our tests hardly cover such a crystal, and so don't give its error."}, "notes": ["These values belong to the calculated collinear order, which may well not be the real one, and another order would have others.", "Orbital moments are means over a site's atoms, within atomic spheres, in second variation, and positive where parallel to the atom's spin.", "With 4d and 5d ions we have set three insulators against measurements, whose sizes are uncertain by a factor of two or three. For SrRu₂O₆ and NaOsO₃ r²SCAN gave the measured easy axis, but a smaller size, by up to about five times, or fifteen with canting left out. For (NH₄)₂ReF₆, with rubidium standing in for its ammonium, it gave about twice the size that a powder's susceptibility suggests, and the other sign.", "The finest k-mesh has 672 points, with 127 empty bands and a smearing of 0.05 eV.", "The anisotropy is for 0 K, and includes the dipolar energy. We haven't tested the orbital moments against measurements.", "An element's sites are numbered as they come in the structure.", "The remaining notes are on the crystal's structure and ground state.", "r²SCAN can choose the wrong magnetic order, or give one to a crystal that really has none."], "caution": "Some of these results are doubtful; see the notes after them.", "values": {"anisotropy_constant_MJ_per_m3": 0.18, "anisotropy_energy_meV_per_magnetic_atom": 0.13, "easy_axis": "[1 0.80 0.70]", "hard_axis": "[1 −0.11 −0.56]", "direction_is_clear_of_the_known_error": null, "orbital_moments_μB": {"spins along [1 0.80 0.70]": {"Ag": 0.005, "F1": 0.001, "F3": 0.0}, "spins along [−0.35 1 −0.91]": {"Ag": 0.057, "F1": -0.002, "F3": -0.002}}}, "structure": {"cell": {"a": 4.275, "b": 5.559, "c": 5.258, "alpha": 97.32, "beta": 101.73, "gamma": 111.82}, "sites": [["Ag", "1a", 0, 0, 0], ["Ca", "1g", 0, 0.5, 0.5], ["F", "2i", 0.2595, 0.9462, 0.7589], ["F", "2i", 0.0771, 0.7378, 0.1805], ["F", "2i", 0.38, 0.3412, 0.2926]], "relaxed_in": "r²SCAN", "starting_structure": "a calculated one from the Alexandria database"}, "ground_state": {"method": "r²SCAN", "program": "dft", "energy_above_hull_meV_per_atom": 37, "magnetic_order": "antiferromagnetic"}, "notes_on_the_results": {"notes": ["In the calculated order, spins are opposed in all of the Ag–Ag pairs at 4.27 Å and in all at 5.26 Å. The real crystal's pattern can be another.", "These values may be far off, even in sign, since it is an insulator whose Ag has 4 of one spin's d orbitals, and 3 of the other's, over 80% full.", "Spin–orbit coupling is added to the collinear state by second variation. In r²SCAN the spin moments within atomic spheres are Ag ±0.35, F2 ±0.04, F3 ±0.20 μB. Without spin–orbit coupling, and on a rough k-mesh, the gap is about 0.9 eV.", "The easiest direction comes out as [1 0.80 0.70]. Spins along [−0.35 1 −0.91] cost 0.125 meV per magnetic atom more, and along [1 −0.11 −0.56], the hardest, 0.268. The barrier between the first two is K = 0.181 MJ/m³. In our tests on insulators semilocal functionals have missed by as much as this K, so which direction is easiest is in some doubt.", "In meV per magnetic atom, the energy along [−0.35 1 −0.91] less that along [1 0.80 0.70] is made of +0.124 from spin–orbit coupling in second variation and +0.002 from the dipolar fields of every atom's moment, an anion's too (without a sample's shape). Half the change in each element's spin–orbit energy is Ag +0.141, Ca +0.000, F −0.006. That splits what two elements cause together equally between them, and would add up to the first part if second order were exact.", "The remaining notes are on the crystal's structure and ground state.", "The crystal's relaxation moved far from the starting structure.", "Without a U, the gap in r²SCAN of a compound with moments on an open d shell can be several times too narrow."]}, "run_times": {"this_property": ["r²SCAN single point with force-theorem magnetic anisotropy, 2 runs (16 atoms, 84 k-points, spin-polarised): 49 s and 3.1 min (672-point k-mesh for the non-self-consistent bands) on 16 vCPUs (AMD EPYC).", "pymatgen, Ewald sums of magnetic dipoles: 2 s on 4 vCPUs (AMD EPYC).", "Together these used 63 vCPU-minutes."]}}